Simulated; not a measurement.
{"formula": "Mg4Sc3Si8O24", "space_group": "P2", "property": "electric field gradients and quadrupole couplings", "method": {"name": "r²SCAN", "program": "dft", "known_error": "In our tests on 74 crystals, none a known magnet or with a U, 83 quadrupole couplings lay typically 10% from the measured ones, but small ones can be far off, and in four salts with nearly degenerate d orbitals Fe's Mössbauer splittings were mostly 1.6 to 3 times too large."}, "notes": ["The gradients are for atoms at rest. Vzz is the tensor's principal value of largest size. A coupling is the size of eQVzz/h, for the isotope's tabulated quadrupole moment Q (Stone, IAEA, INDC(NDS)-0833, 2021). A site's number counts its element's sites in the structure's order.", "The gradients are those of the magnetic state, whose order, uneven filling of the orbitals or slight distortion can give a site a gradient or an asymmetry that the structure's symmetry forbids. Where it makes a site's atoms differ, the largest is given. An NQR line leaves out the hyperfine field of that order, which would split it.", "The remaining notes are on the crystal's structure and ground state.", "Without a U, r²SCAN can turn an insulating oxide or halide with moments into a metal.", "r²SCAN can give a metal moments that are too large, or that the real one lacks, and can choose the wrong order."], "caution": "Some of these results are doubtful; see the notes after them.", "values": {"sites": {"Mg1": {"Vzz_1e21_V_per_m2": 0.4, "asymmetry": 0.24, "isotope": "25Mg", "quadrupole_coupling_size_MHz": 1.92, "highest_NQR_line_MHz": 0.568}, "Mg2": {"Vzz_1e21_V_per_m2": -2.61, "asymmetry": 0.33, "isotope": "25Mg", "quadrupole_coupling_size_MHz": 12.6, "highest_NQR_line_MHz": 3.69}, "Mg3": {"Vzz_1e21_V_per_m2": -2.3, "asymmetry": 0.42, "isotope": "25Mg", "quadrupole_coupling_size_MHz": 11.1, "highest_NQR_line_MHz": 3.21}, "Mg4": {"Vzz_1e21_V_per_m2": -2.56, "asymmetry": 0.15, "isotope": "25Mg", "quadrupole_coupling_size_MHz": 12.3, "highest_NQR_line_MHz": 3.68}, "Sc1": {"Vzz_1e21_V_per_m2": 3.46, "asymmetry": 0.68, "Vzz_axis": "along b", "isotope": "45Sc", "quadrupole_coupling_size_MHz": 18.4, "highest_NQR_line_MHz": 3.75}, "Sc2": {"Vzz_1e21_V_per_m2": 1.73, "asymmetry": 0.99, "isotope": "45Sc", "quadrupole_coupling_size_MHz": 9.2, "highest_NQR_line_MHz": 1.77}, "Sc3": {"Vzz_1e21_V_per_m2": -2.28, "asymmetry": 0.96, "Vzz_axis": "along b", "isotope": "45Sc", "quadrupole_coupling_size_MHz": 12.1, "highest_NQR_line_MHz": 2.34}, "Si1": {"Vzz_1e21_V_per_m2": -3.17, "asymmetry": 0.35}, "Si2": {"Vzz_1e21_V_per_m2": -3.64, "asymmetry": 0.6}, "Si3": {"Vzz_1e21_V_per_m2": -4.51, "asymmetry": 0.27}, "Si4": {"Vzz_1e21_V_per_m2": -2.69, "asymmetry": 0.91}, "O1": {"Vzz_1e21_V_per_m2": 8.25, "asymmetry": 0.53, "isotope": "17O", "quadrupole_coupling_size_MHz": 5.11, "highest_NQR_line_MHz": 1.46}, "O2": {"Vzz_1e21_V_per_m2": 8.04, "asymmetry": 0.55, "isotope": "17O", "quadrupole_coupling_size_MHz": 4.98, "highest_NQR_line_MHz": 1.42}, "O3": {"Vzz_1e21_V_per_m2": 4.79, "asymmetry": 0.3, "isotope": "17O", "quadrupole_coupling_size_MHz": 2.96, "highest_NQR_line_MHz": 0.873}, "O4": {"Vzz_1e21_V_per_m2": 4.42, "asymmetry": 0.31, "isotope": "17O", "quadrupole_coupling_size_MHz": 2.74, "highest_NQR_line_MHz": 0.806}, "O5": {"Vzz_1e21_V_per_m2": 4.99, "asymmetry": 0.33, "isotope": "17O", "quadrupole_coupling_size_MHz": 3.09, "highest_NQR_line_MHz": 0.908}, "O6": {"Vzz_1e21_V_per_m2": 4.75, "asymmetry": 0.42, "isotope": "17O", "quadrupole_coupling_size_MHz": 2.94, "highest_NQR_line_MHz": 0.853}, "O7": {"Vzz_1e21_V_per_m2": 5.22, "asymmetry": 0.26, "isotope": "17O", "quadrupole_coupling_size_MHz": 3.23, "highest_NQR_line_MHz": 0.956}, "O8": {"Vzz_1e21_V_per_m2": 5.09, "asymmetry": 0.38, "isotope": "17O", "quadrupole_coupling_size_MHz": 3.15, "highest_NQR_line_MHz": 0.919}, "O9": {"Vzz_1e21_V_per_m2": 4.82, "asymmetry": 0.43, "isotope": "17O", "quadrupole_coupling_size_MHz": 2.99, "highest_NQR_line_MHz": 0.867}, "O10": {"Vzz_1e21_V_per_m2": 4.88, "asymmetry": 0.39, "isotope": "17O", "quadrupole_coupling_size_MHz": 3.02, "highest_NQR_line_MHz": 0.88}, "O11": {"Vzz_1e21_V_per_m2": 9.35, "asymmetry": 0.09, "isotope": "17O", "quadrupole_coupling_size_MHz": 5.79, "highest_NQR_line_MHz": 1.73}, "O12": {"Vzz_1e21_V_per_m2": 8.28, "asymmetry": 0.52, "isotope": "17O", "quadrupole_coupling_size_MHz": 5.13, "highest_NQR_line_MHz": 1.47}}}, "structure": {"cell": {"a": 5.381, "b": 8.882, "c": 9.347, "beta": 90.52}, "sites": [["Mg", "1a", 0, 0, 0], ["Mg", "1a", 0, 0.3635, 0], ["Mg", "1b", 0, 0.876, 0.5], ["Mg", "1c", 0.5, 0.8363, 0], ["Sc", "1b", 0, 0.4865, 0.5], ["Sc", "1c", 0.5, 0.1947, 0], ["Sc", "1d", 0.5, 0.6894, 0.5], ["Si", "2e", 0.1668, 0.1893, 0.7094], ["Si", "2e", 0.1773, 0.6949, 0.7968], ["Si", "2e", 0.3173, 0.518, 0.204], ["Si", "2e", 0.3332, 0.0117, 0.2946], ["O", "2e", 0.0473, 0.5862, 0.1445], ["O", "2e", 0.0653, 0.0828, 0.3505], ["O", "2e", 0.1473, 0.3551, 0.6489], ["O", "2e", 0.154, 0.1881, 0.8845], ["O", "2e", 0.1622, 0.7015, 0.623], ["O", "2e", 0.1829, 0.8509, 0.8804], ["O", "2e", 0.3195, 0.5235, 0.375], ["O", "2e", 0.3184, 0.362, 0.1176], ["O", "2e", 0.3182, 0.8543, 0.379], ["O", "2e", 0.3287, 0.0024, 0.1202], ["O", "2e", 0.4206, 0.105, 0.6572], ["O", "2e", 0.4523, 0.6268, 0.8506]], "relaxed_in": "r²SCAN", "starting_structure": "a calculated one from the Alexandria database"}, "ground_state": {"method": "r²SCAN", "program": "dft", "energy_above_hull_meV_per_atom": 79, "magnetic_order": "ferrimagnetic", "kind_of_order_is_decided_in_this_method": false}, "notes_on_the_results": {"notes": ["At Mg1, Mg2, Mg3, Mg4, Si1, Si2, Si3, Si4, O1, O2, O3, O4, O5, O6, O7, O8, O9, O10, O11 and O12, a coarser mesh of k-points may change the gradient by up to a quarter, or by 0.04 × 10²¹ V/m² where it is small.", "Where the asymmetry is near 1, Vzz's sign and axis say little.", "The remaining notes are on the crystal's structure and ground state.", "The magnetic order is undecided, since the lowest states are too close to rank with confidence.", "The ground state's Fermi level lies about 0.2 eV above a gap of about 5.5 eV, with 1 electron between them for every 39 atoms. A functional without exact exchange, or a high symmetry, can spread out a carrier that the real crystal traps."]}, "run_times": {"this_property": ["r²SCAN single point with electric field gradients, 2 runs (39 atoms, spin-polarised): 4.1 min (128 k-points) and 5.8 min (224 k-points) on 16 vCPUs (AMD EPYC)."]}}